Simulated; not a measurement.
{"material": "amorphous Al₃₉Sn₃₂Zn₂₉ oxide", "nominal_atomic_percent": {"Al": 15.51, "O": 60.24, "Sn": 12.72, "Zn": 11.53}, "how_its_cells_were_made": "The learned potential PET-MAD-S 1.6 cooled 6 melts of about 103 atoms (starting temperature 3400 to 4100 K) at 74 to 89 K/ps, with its pressure corrected to DFT's, to 45% of their starting temperature, and then to 300 K in a few ps. VASP, in r²SCAN+rVV10 without spin, then relaxed each glass's atoms and volume at 0 K. Springs kept the hot anions from pairing. So fast a quench leaves more disorder than a real glass has, and the composition may really crystallise or unmix.", "cell": "Number 3 of 6. One cell's values scatter about the glass's.", "atoms_in_the_cell": {"Al": 16, "O": 61, "Sn": 13, "Zn": 11}, "structure": {"method": "A learned potential's quench, last relaxed in r²SCAN+rVV10 by our DFT code.", "cubic_cell_side_angstrom": 10.788, "positions_angstrom": {"Al": [[6.88, 4.75, 7.16], [9.2, 5.79, 0.09], [3.38, 6.22, 0.64], [1.5, 2.35, 1.62], [0.51, 7.63, 1.42], [10.07, 9.98, 8.58], [9.4, 3.82, 5.08], [2.16, 4.83, 8.95], [7.0, 2.26, 9.52], [8.36, 1.06, 3.81], [3.11, 9.22, 1.26], [10.61, 6.89, 8.25], [1.56, 3.59, 6.29], [0.04, 4.8, 2.81], [5.66, 10.51, 4.29], [9.16, 9.13, 0.87]], "O": [[3.66, 1.65, 8.54], [7.74, 4.84, 0.7], [6.69, 8.3, 10.27], [3.81, 7.5, 8.53], [1.43, 3.48, 8.07], [10.24, 4.79, 1.12], [7.77, 7.77, 5.23], [4.22, 7.9, 0.9], [3.93, 5.61, 2.28], [5.74, 2.01, 0.02], [3.68, 4.76, 7.92], [0.34, 8.53, 8.88], [9.01, 10.1, 10.19], [7.82, 9.42, 1.95], [5.41, 1.33, 6.56], [9.82, 10.57, 6.8], [6.42, 3.43, 8.32], [2.04, 1.03, 2.72], [5.15, 10.39, 9.31], [6.73, 7.02, 2.11], [8.16, 2.3, 5.1], [2.42, 9.09, 2.89], [1.54, 0.08, 5.12], [2.21, 5.09, 5.47], [10.26, 7.25, 6.57], [8.66, 8.81, 8.04], [9.63, 5.9, 9.23], [7.35, 10.69, 4.74], [10.4, 8.68, 4.35], [7.47, 0.87, 8.45], [2.17, 7.79, 5.57], [7.81, 1.61, 2.24], [8.14, 4.66, 5.96], [4.17, 10.23, 5.28], [8.52, 2.51, 10.33], [10.79, 9.38, 1.65], [4.63, 10.43, 1.29], [0.26, 0.6, 9.0], [6.1, 9.36, 7.16], [4.98, 5.61, 10.7], [4.63, 7.03, 5.49], [0.83, 6.54, 2.78], [10.44, 5.26, 4.55], [2.97, 2.54, 5.84], [6.12, 3.77, 2.81], [1.49, 6.24, 8.05], [2.31, 5.13, 10.6], [9.39, 3.67, 3.26], [2.52, 2.08, 0.18], [5.52, 9.01, 3.39], [6.56, 6.31, 7.82], [2.61, 9.93, 7.72], [5.54, 4.22, 6.01], [10.61, 2.01, 1.19], [4.97, 1.25, 3.6], [1.52, 3.75, 2.74], [2.6, 10.12, 10.58], [9.63, 7.41, 0.76], [1.93, 7.7, 0.39], [10.01, 0.59, 3.89], [0.03, 2.95, 5.76]], "Sn": [[0.72, 10.2, 3.36], [4.43, 10.52, 7.38], [7.09, 9.71, 8.92], [8.89, 3.17, 1.4], [5.94, 5.3, 1.61], [3.13, 1.07, 4.45], [4.07, 0.87, 10.5], [5.95, 8.79, 1.34], [0.56, 6.95, 4.86], [3.23, 6.47, 6.77], [2.3, 8.67, 9.22], [4.56, 3.03, 7.28], [9.15, 8.86, 6.03]], "Zn": [[6.72, 3.71, 4.61], [1.7, 1.79, 9.01], [2.86, 4.89, 3.61], [10.75, 1.06, 5.75], [3.7, 8.38, 4.35], [5.9, 1.94, 2.0], [9.93, 1.17, 10.4], [7.47, 8.15, 3.48], [6.23, 7.55, 6.39], [7.39, 1.16, 6.51], [5.58, 6.8, 9.35]]}}, "density": {"method": "The volume that VASP's r²SCAN+rVV10 gave after the learned potential's quench.", "known_error": "It was 4% from the measured density (root mean square) in 45 oxide glasses and dense films.", "g_per_cm3": 4.85}, "thermal_conductivity": {"method": "Calculated by the harmonic theory of Allen and Feldman, in r²SCAN+rVV10 without spin, by our plane-wave PAW DFT code. That relaxed the cell's atoms again at its volume, to 0.003 eV/Å, and found its force constants by perturbation theory, at 500 eV and Γ. They were interpolated to 4×4×4 wavevectors, with the long-ranged forces of the Born charges. A mode's diffusivity sums its couplings to the others by the heat flux, and we gave that sum's delta function a Gaussian's standard deviation of 1.2 meV, which is four spacings of the lower half of the modes. The modes have Bose–Einstein statistics, and the structure is frozen at every temperature. Anharmonicity, the long free paths of sound waves, any electrons' heat and a film's interfaces are left out.", "known_error": "It usually reads low, and it failed its check on films. For about 55 bulk oxide glasses at room temperature, it gave a median 0.8 of the measured value, and 0.65 to 1.1 for eight in ten. About a quarter of those were measured as diffusivities, which we multiplied by our own heat capacities. For 19 oxide and nitride films the median was 0.8 too, but that range was 0.5 to 1.6, and it predicted the changes between one laboratory's films no better than assuming none. In–Zn and In–Ga–Zn oxides read 0.45 to 0.75, and no oxide of Hf or Zr could be checked. Other temperatures are nearly unchecked, and the cold values can be much lower still, as Si₃N₄'s was at 100 K.", "at_300_k_w_per_m_k": 0.745, "along_x_y_and_z_at_300_k_w_per_m_k": [0.749, 0.718, 0.767], "by_temperature_w_per_m_k": {"100 K": 0.373, "150 K": 0.513, "200 K": 0.616, "250 K": 0.691, "300 K": 0.745, "400 K": 0.814, "500 K": 0.853, "600 K": 0.877}}, "dielectric_response": {"method": "Perturbation theory in r²SCAN+rVV10 by our DFT code, on a shifted 2×2×2 mesh, with the ions' part from the harmonic modes at Γ. One soft mode can dominate that part in a cell.", "known_error": "These weren't themselves checked against measurements. In 356 oxide cells both constants were a median 2% above those of a method in VASP, whose static constant erred by about 25% against measured oxides. That one was 1.6 to 1.8 times too high for five of nine films with much La or Zr, and only 0.4 to 0.6 of the four highest measured constants, those of Nb₂O₅, SrTa₂O₆, LaLuO₃ and a bismuth borate.", "electronic_dielectric_constant": 3.44, "static_dielectric_constant": 9.72, "mean_born_charges_e": {"Al": 2.78, "O": -1.92, "Sn": 3.82, "Zn": 2.07}}, "run_times": ["r²SCAN+rVV10 relaxation, perturbation theory with a field and Allen–Feldman sums in our DFT code (101 atoms): 507 s on 16 vCPUs (AMD EPYC)."]}